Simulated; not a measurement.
{"formula": "Li5MnO4", "space_group": "P-1", "property": "relaxed structure and formation energy", "method": {"name": "r²SCAN+U (U = 1.7 eV on Mn)", "program": "dft", "known_error": "On oxides and halides with a U in our tests, it missed measured formation enthalpies by 0.03 eV per atom and volumes by 1% on average. Its competing phases and elements may have used any of our builds. Put on one zero, their energies agreed within 0.13 meV per atom in nine of ten, but about one magnetic run in fifty ended in another state."}, "notes": ["A learned potential took the relaxation's first steps, and DFT finished it. No distortion of lower symmetry was looked for, except any that an order of spins or orbitals brings, so the crystal may be unstable against one.", "The hull is built from a list of measured and predicted phases of these elements, in the same method. Most of those were relaxed by a learned potential and then loosely by DFT, which in a few left the potential's cell as it was.", "The energies of the metals with a U, and of O₂, F₂ and Cl₂, each have a shift that is fitted to measured formation enthalpies.", "A label such as Li1 counts that element's sites, in the structure's order.", "The formation energy is relative to bcc Li, Mn's fitted energy and O₂'s fitted energy.", "Its gap is called direct or indirect in the zone of the magnetic cell, which is twice as large as the crystal's primitive cell and folds its bands.", "In our tests on oxides, the gap in r²SCAN with a U missed measured ones by 0.5 eV on average, and was about as often too wide as too narrow.", "r²SCAN+U can choose the wrong magnetic order, or give one to a crystal that really has none."], "caution": "Some of these results are doubtful; see the notes after them.", "values": {"formation_energy_eV_per_atom": -2.075, "energy_above_hull_meV_per_atom": 14, "band_gap_eV": 2.94, "gap_is_direct": false, "least_direct_gap_eV": 3.02, "density_g_per_cm3": 2.99, "volume_Å3_per_atom": 8.53, "magnetic_order": "antiferromagnetic", "kind_of_order_is_decided_in_this_method": true, "net_moment_μB_per_formula_unit": 0.0, "dimensions_of_bonding": 3, "is_polar": false, "nearest_neighbours_Å": {"Li–O": 1.88, "Mn–O": 1.94}, "neighbours": {"Li1": "6 O (2 at 2.00, 2 at 2.10 and 2 at 2.63 Å) and 4 Li (2 at 2.38 and 2 at 2.58 Å) [LiO₆ octahedron, uneven bonds, angles 84 to 96°]", "Li2": "4 O at 1.88 to 1.98 Å [LiO₄ tetrahedron, angles 93 to 119°]", "Li3": "4 O at 1.88 to 2.05 Å [LiO₄ tetrahedron, angles 105 to 119°]", "Mn": "6 O (4 at 1.94 and 2 at 2.58 Å) and 6 Li (2 at 2.57, 2 at 2.63 and 2 at 2.65 Å)", "O1": "5 Li at 1.91 to 2.00 Å and 2 Mn at 1.94 and 2.58 Å", "O2": "6 Li (5 at 1.88 to 2.10 and 1 at 2.63 Å) and 1 Mn at 1.94 Å"}, "shortest_distances_of_other_pairs_Å": {"Li–Li": 2.29, "Mn–Mn": 3.26}, "lowest_mixture_of_other_formulas": [{"formula": "Li2O", "space_group": "Fm-3m", "share_of_atoms": 0.6, "formation_energy_eV_per_atom": -2.031, "structure_is_from": "the Materials Project"}, {"formula": "LiMnO2", "space_group": "P2_1/c", "share_of_atoms": 0.4, "formation_energy_eV_per_atom": -2.177, "structure_is_by_analogy": true}], "energy_above_that_mixture_meV_per_atom": 14}, "structure": {"cell": {"a": 3.26, "b": 5.099, "c": 5.218, "alpha": 85.23, "beta": 82.85, "gamma": 83.74}, "sites": [["Li", "1a", 0, 0, 0], ["Li", "2i", 0.0091, 0.6247, 0.671], ["Li", "2i", 0.4816, 0.6562, 0.1549], ["Mn", "1f", 0.5, 0, 0.5], ["O", "2i", 0.0627, 0.2335, 0.6731], ["O", "2i", 0.4657, 0.7498, 0.8006]], "relaxed_in": "r²SCAN+U (U = 1.7 eV on Mn)", "before_relaxation": {"source": "a guess, made by putting other elements into another crystal's structure, and relaxing or resizing it with learned potentials", "space_group": "P-1", "cell": {"a": 3.271, "b": 5.106, "c": 5.192, "alpha": 84.79, "beta": 82.36, "gamma": 83.12}, "sites": [["Li", "1a", 0, 0, 0], ["Li", "2i", 0.0099, 0.626, 0.6709], ["Li", "2i", 0.4808, 0.6553, 0.1573], ["Mn", "1f", 0.5, 0, 0.5], ["O", "2i", 0.0642, 0.2346, 0.6742], ["O", "2i", 0.4639, 0.7495, 0.8008]]}}, "notes_on_the_results": {"notes": ["Through its 6 O, Li1 shares edges with 8 Li and 4 Mn, and corners with 12 Li (Li–O–Li 118 to 169°). Through its 4 O, Li2 shares edges with 4 Li and 2 Mn, and corners with 10 Li (Li–O–Li 99 to 169°) and 2 Mn. Through its 4 O, Li3 shares edges with 5 Li and 1 Mn, and corners with 8 Li (Li–O–Li 99 to 125°) and 4 Mn. Through its 6 O, Mn shares edges with 10 Li and 2 Mn, and corners with 12 Li.", "The LiMnO₂ in the mixture lies 10 meV per atom below a measured form, which is in space group Pmmn (COD 4001898).", "Another structure of this formula, one from OQMD in space group P2/m, lies 26 meV per atom above the crystal.", "The relaxed crystal is itself among the listed phases, one built by analogy with a form of Li₅VO₄.", "Occupations of the d shells' natural orbitals, out of 1 for each spin, with U = 1.7 eV on Mn: Mn, majority 1.00 × 3, 0.97, 0.48 and minority 0.27, 0.11 × 2, 0.09, 0.08.", "The electrons with a U may settle in several states, and this is the lowest that a search found in this cell."]}, "run_times": {"relaxation_and_ground_state": ["The learned potential PET-OMat, first guess at the structure, which DFT may not use (10 atoms): 8 s on 4 vCPUs (Intel Xeon).", "r²SCAN+U single point, 8 runs (spin-polarised): from 9 s (10 atoms, 112 k-points) to 20 s (20 atoms, 36 k-points, light settings) on 4 vCPUs (Intel Xeon), summing to 1.7 min.", "r²SCAN+U single point, 10 runs (spin-polarised): from 6 s (20 atoms, 56 k-points, light settings) to 23 s (40 atoms, 32 k-points, light settings) on 16 vCPUs (Intel Xeon), summing to 1.9 min.", "r²SCAN+U search for the lowest filling of the orbitals, 2 runs (spin-polarised, light settings): 14 s (10 atoms, 40 k-points) and 19 s (20 atoms, 18 k-points) on 4 vCPUs (Intel Xeon).", "r²SCAN+U relaxation, 2 runs (spin-polarised): 20 s (10 atoms, 112 k-points, 6 steps) and 23 s (20 atoms, 240 k-points, 4 steps) on 16 vCPUs.", "r²SCAN+U single point with band energies, 3 runs (20 atoms, 240 k-points, spin-polarised): from 18 s (bands at 81 k-points) to 53 s (bands at 203 k-points) on 16 vCPUs (Intel Xeon), summing to 89 s.", "Together these used 76 vCPU-minutes."]}}